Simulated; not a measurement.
{"formula": "PdS2", "space_group": "C2/m", "property": "band gap under pressure", "method": {"name": "r²SCAN+rVV10, from cells of slightly less and more volume with the shape and atoms relaxed, at 0 K", "program": "dft", "known_error": "In our tests of r²SCAN on nine mostly stiff crystals without moments, the gap's dE/d ln V was on average 1.0 eV from the measured one and its dE/dP 7 meV per GPa, though a soft crystal's error per GPa can be many times that."}, "notes": ["Its molecules, chains or layers are only weakly bound to one another, so the modulus, and any slope per GPa, is rough."], "caution": "The crystal's structure or ground state is in some doubt; see the notes after the results.", "structure": {"cell": {"a": 22.375, "b": 3.468, "c": 4.369, "beta": 92.12}, "sites": [["Pd", "2a", 0, 0, 0], ["Pd", "4i", 0.3317, 0, 0.4786], ["S", "4i", 0.1375, 0, 0.8437], ["S", "4i", 0.2013, 0, 0.2077], ["S", "4i", 0.4685, 0, 0.6698]], "relaxed_in": "r²SCAN+rVV10", "starting_structure": "a calculated one from the Alexandria database"}, "values": {"gap_slope_with_pressure_meV_per_GPa": -133, "gap_slope_with_log_volume_eV": 4.48, "least_direct_gap_slope_with_log_volume_eV": 5.13, "hydrostatic_bulk_modulus_GPa": 33.8}, "ground_state": {"method": "r²SCAN+rVV10", "program": "dft", "energy_above_hull_meV_per_atom": 57, "band_gap_eV": 0.15, "magnetic_order": "none"}, "notes_on_the_results": {"notes": ["With 1% less and more volume (steps of 0.01 in ln V), and the shape and atoms relaxed, the pressure changes by +0.35 and −0.33 GPa, which is a bulk modulus of 33.8 GPa. Each 1% of volume changes a by 0.97%, b by 0.03% and c by 0.00%, and the angles too.", "The r²SCAN+rVV10 gap changes by −45 meV when squeezed and by +44 meV when stretched, so dE/d ln V is 4.48 eV and dE/dP is −132.7 meV per GPa.", "The least direct gap changes by −52 meV when squeezed and by +50 meV when stretched, so its dE/d ln V is 5.13 eV and its dE/dP is −151.8 meV per GPa.", "The remaining notes are on the crystal's structure and ground state.", "The crystal lies 57 meV per atom above another structure of this formula, a measured one (COD 2310589) in space group Pbca.", "In r²SCAN+rVV10, a gap as narrow as this crystal's is often half the real one, or less."]}, "run_times": {"this_property": ["r²SCAN+rVV10 relaxation in a fixed cell, 7 runs (9 atoms, 256 k-points): from 8 s (1 step) to 16 s (5 steps) on 16 vCPUs (AMD EPYC), summing to 84 s.", "r²SCAN+rVV10 single point with band energies, 3 runs (9 atoms, 144 k-points, bands at 219 k-points): 10 to 12 s each on 16 vCPUs (AMD EPYC), summing to 33 s.", "Together these used 31 vCPU-minutes."]}}